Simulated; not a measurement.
{"formula": "RbCu2MoBr8", "space_group": "P-1", "property": "orbital make-up of the electronic states", "method": {"name": "r²SCAN+U+rVV10 (U = 2.7 eV on Mo), with Löwdin's projections of the states", "program": "our DFT code", "known_error": "In our tests on eleven compounds of Cr to Ni, VASP's U, which acts on other orbitals than our DFT code's, gave the d states 1 to 9 points more of the valence edge, in one made the lowest empty state another band's, and moved the d states' centre up by up to 0.4 eV and the anion's p down by up to 0.6 in the five where those were compared, while another choice of orbitals often changes a share by 10 to 60% of itself."}, "notes": ["Our DFT code projects the states on free atoms' orbitals, made orthogonal by Löwdin's method, and our own script averages over energy, so counts and shares are approximate.", "A shell's centre is the mean energy of the middle 80% of its filled states, over all its element's atoms, and its marks are the means around their 10% and 90% points. Its count includes its share of the bonds, so a formally empty shell has one too.", "Energies are from the valence-band top, and states are counted down to −12 eV, or −17 for Rb 4p, Mo 4d and Br 4p. A shell may have gaps between its marks, so its centre is a mean and needn't be a level. Weight in a distant band can pull a mark far out, and the centre too.", "The U lowers the filled states of the shell that it acts on and raises the empty ones, so these figures depend on its size.", "The shares of the highest filled and the lowest empty state are means over any states that are degenerate with them. Those within 0.3 eV can differ, since a flatter band nearby can outweigh that state.", "The rest of the states lies in shells that aren't named, such as most elements' outer s, or in no orbital, as between the atoms. Most metals' empty p shells aren't projected on, so their neighbours' counts and shares take in part of that weight.", "These states are calculated without spin–orbit coupling, which would split Br 4p and Rb 4p.", "The remaining notes are on the crystal's structure and ground state.", "r²SCAN binds monovalent Cu in halides too weakly against divalent Cu and the metal, by 0.3 to 0.5 eV for each Cu atom in our tests against measurement. So it makes the real CuCl, CuBr and CuI unstable, and halides with less Cu too stable.", "r²SCAN+U+rVV10 can choose the wrong magnetic order, or give one to a crystal that really has none."], "caution": "The crystal's structure or ground state is in some doubt; see the notes after the results.", "values": {"filled_shells": {"Rb 4p": {"electrons_per_atom": 6.0, "centre_eV": -9.85, "lower_mark_eV": -9.9, "upper_mark_eV": -9.8}, "Cu 3d": {"electrons_per_atom": 9.5, "centre_eV": -2.21, "lower_mark_eV": -3.8, "upper_mark_eV": -0.8}, "Mo 4d": {"electrons_per_atom": 4.6, "centre_eV": -2.59, "lower_mark_eV": -5.5, "upper_mark_eV": -0.4}, "Br 4p": {"electrons_per_atom": 5.4, "centre_eV": -2.16, "lower_mark_eV": -4.1, "upper_mark_eV": -0.5}}, "shares_within_0.3_eV_of_the_valence_band_top_percent": {"Br 4p": 69, "Cu 3d": 19, "Mo 4d": 11, "the rest": 2}, "shares_within_0.3_eV_of_the_conduction_band_bottom_percent": {"Br 4p": 53, "Cu 3d": 45, "Mo 4d": 1, "the rest": 2}, "shares_of_the_highest_filled_state_percent": {"Br 4p": 65, "Cu 3d": 17, "Mo 4d": 16, "the rest": 2}, "shares_of_the_lowest_empty_state_percent": {"Br 4p": 49, "Cu 3d": 47, "Mo 4d": 1, "the rest": 3}}, "structure": {"cell": {"a": 6.313, "b": 6.797, "c": 8.932, "alpha": 107.2, "beta": 100.41, "gamma": 86.08}, "sites": [["Rb", "1a", 0, 0, 0], ["Cu", "2i", 0.5636, 0.5044, 0.2063], ["Mo", "1g", 0, 0.5, 0.5], ["Br", "2i", 0.1383, 0.5101, 0.2408], ["Br", "2i", 0.2847, 0.7678, 0.6787], ["Br", "2i", 0.2952, 0.2288, 0.5519], ["Br", "2i", 0.5082, 0.7538, 0.0548]], "relaxed_in": "r²SCAN+U+rVV10 (U = 2.7 eV on Mo)", "starting_structure": "a calculated one from the Alexandria database"}, "ground_state": {"method": "r²SCAN+U+rVV10", "program": "our DFT code", "energy_above_hull_meV_per_atom": 45, "magnetic_order": "antiferromagnetic"}, "notes_on_the_results": {"notes": ["The highest energy at which Rb 4p holds most of the states is −9.79 eV, and the next band begins 4.75 eV above that.", "The remaining notes are on the crystal's structure and ground state.", "The crystal's relaxation moved far from the starting structure.", "The gap in r²SCAN+U+rVV10 may be too narrow, but a U on Mo or W can also open a gap in a crystal that is really a metal."]}, "run_times": {"this_property": ["Our DFT code, r²SCAN+U+rVV10 single point with density of states (24 atoms, 60 k-points, 315-point k-mesh for the density of states, spin-polarised): 99 s on 16 vCPUs (AMD EPYC)."]}}